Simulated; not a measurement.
{"material": "LaOs₂ on 4H-SiC(000-1)", "family": "contacts to silicon carbide", "design": {"semiconductor": "4H-SiC", "face": "(000-1)", "contact": "LaOs2"}, "name": "LaOs₂ on 4H-SiC(000-1)", "semiconductor": "4H-SiC", "semiconductor_face": "(000-1)", "contact": "LaOs2", "contact_structure": "relaxed from COD 1537874", "contact_space_group": "Fd-3m", "spin": "none, so any magnetic order is left out", "terminating_element": null, "segregated_element": null, "method": "Periodic cells of alternating semiconductor and contact, each with two interfaces and its own orientation of the contact, which takes the strain. The learned potential PET-MAD chose each cell's endings and arrangement. Our DFT code then relaxed all but the semiconductor's middle in r²SCAN (PAW, 480 eV). A barrier joins r²SCAN's Fermi level to the bulk's HSE06 band edges through the electrostatic potential in that middle, with spin–orbit coupling in the valence edge. It is the named face's, and the interface energy is the mean of that face's and the opposite one's. The interface energy is against the bulk semiconductor and the strained contact, whose strain energy is the learned potential's, at the chemical potentials given, which are in the middle of any range that is left free, and against the pure element for any added atoms. That with no reservoir has each cell at the potentials that favour it least, of those that the two crystals allow. A relaxation has settled once its forces are under 0.12 eV/Å and the next step promises under 0.03 eV, or once they are under 0.35 eV/Å and two steps have gained under 0.03 eV.", "check_against_measurements": {"summary": "This method failed its comparison with measurements on such contacts. Against 8 published barriers of cleanly laid or reacted contacts on bare 6H-SiC, it was 0.39 eV off (root mean square), and 0.18 eV too high on average. Seven more, on oxygen-covered 3C-SiC, were 0.71 eV too low. Over all 15, the difference between two contacts was 0.51 eV off, which is worse than the 0.41 eV of predicting none, and had the right sign in only 12 of 23 pairs that differ by 0.2 eV or more. Most compounds, and interface energies, are unchecked. The calculated gaps are 0.11 to 0.14 eV under the measured ones in Hara's thesis (Kyoto University). So these values are this method's, and aren't known to be a real contact's.", "properties": {}}, "notes": ["with one cell, the barrier is that of the arrangement found, and another search could give a different one", "on this polar face the barrier is rough, as the potential's slope in the semiconductor's middle is followed in a straight line to the face", "every interface is clean and at 0 K; the search lets the outer 3 to 4 Å of each crystal mix, which for a reactive metal can take up most or all of the contact, as that may be only 11 Å thick", "the search is short and can miss the lowest arrangement, and the barriers have no image lowering or band bending", "the k-mesh is shifted to leave out the zone's centre, so states at a band's very edge aren't sampled; a negative barrier means that the Fermi level lies in the band, and its size is rough", "VASP supplied the band edges' small steps from the k-mesh to the true extrema, and the spin–orbit shift", "the search could add or remove outer atoms, so the element that meets the contact needn't be the one that usually ends this face"], "electron_barrier_eV": 1.33, "hole_barrier_eV": 1.8, "hse06_band_gap_eV": 3.14, "interface_energy_J_per_m2": 1.34, "interface_energy_with_no_reservoir_J_per_m2": 1.69, "values_are": "means over the cells", "cells_without_a_result": 0, "barrier_standard_error_eV": 0.27, "barrier_standard_error_is": "from the 0.27 eV by which such a contact's cells usually scatter", "chemical_potentials_against_the_elements_eV": {"Si": -0.36, "C": -0.36, "La": -0.05, "Os": -0.02}, "cells": [{"contact_face": "(111)", "contact_strains_percent": [-2.5, -2.5], "area_angstrom2": 24.6, "formula": "C21La6Os12Si24", "electron_barrier_eV": 1.33, "hole_barrier_eV": 1.8, "interface_energy_J_per_m2": 1.34, "rough_electron_barrier_at_the_opposite_face_eV": -0.16, "k_mesh": [6, 6, 1], "largest_force_eV_per_angstrom": 0.248, "relaxation_settled": true, "thickest_mixed_layer_angstrom": 0.0, "contact_atoms": 18, "contact_atoms_over_3.6_angstrom_from_the_semiconductors": 12, "structure_from_the_learned_potential": {"lattice_angstrom": [[4.614, 2.664, 0.0], [-4.614, 2.664, 0.0], [-0.17, 0.002, 33.38]], "species": ["Os", "Os", "Os", "La", "Os", "La", "Si", "C", "C", "C", "Si", "Si", "Si", "Si", "Si", "C", "C", "C", "Si", "Si", "Si", "C", "C", "C", "Si", "Si", "Si", "C", "C", "C", "Si", "Si", "Si", "C", "C", "C", "Si", "Si", "Si", "C", "C", "C", "Si", "Si", "Si", "C", "C", "C", "Si", "Si", "Si", "Os", "Os", "Os", "La", "Os", "La", "Os", "Os", "Os", "La", "Os", "La"], "cartesian_positions_angstrom": [[-0.626, 2.168, -12.893], [3.993, 2.317, -12.903], [1.584, 3.577, -12.868], [1.694, 0.915, -11.205], [0.057, 3.568, -10.638], [3.176, 3.576, -9.978], [0.008, 3.556, -8.167], [1.509, 4.452, -7.26], [0.026, 1.799, -7.265], [-1.529, 4.408, -7.263], [-3.071, 3.553, -8.014], [-1.538, 0.888, -7.087], [0.067, 1.821, -5.356], [1.465, 4.48, -5.355], [-1.534, 4.358, -5.355], [1.537, 0.89, -4.716], [-1.539, 0.889, -4.84], [0.0, 3.552, -4.708], [1.538, 0.888, -2.832], [-1.538, 0.888, -2.832], [0.0, 3.552, -2.832], [-1.538, 2.664, -2.209], [0.0, 0.0, -2.209], [1.538, 2.664, -2.209], [-1.538, 2.664, -0.315], [0.0, 0.0, -0.315], [1.538, 2.664, -0.315], [1.538, 0.888, 0.315], [-1.538, 0.888, 0.315], [0.0, 3.552, 0.315], [1.538, 0.888, 2.203], [-1.538, 0.888, 2.203], [0.0, 3.552, 2.203], [0.0, 1.776, 2.826], [1.538, 4.44, 2.826], [-1.538, 4.44, 2.826], [0.005, 1.78, 4.72], [1.532, 4.441, 4.72], [-1.536, 4.432, 4.72], [1.538, 0.887, 5.367], [-1.538, 0.887, 5.321], [0.0, 3.551, 5.378], [-1.539, 0.886, 7.181], [1.538, 0.885, 7.264], [0.0, 3.548, 7.285], [-0.018, 0.015, 7.864], [-1.545, 2.638, 7.865], [1.562, 2.666, 7.865], [-0.301, 0.205, 9.725], [1.866, 2.823, 9.728], [-1.567, 2.302, 9.729], [0.41, 2.032, 11.281], [1.104, 4.671, 11.29], [-1.531, 3.95, 11.299], [-1.522, 0.898, 13.083], [-3.054, 3.556, 13.484], [0.02, 3.555, 14.204], [-2.345, 2.295, 15.877], [2.29, 2.182, 15.887], [-0.062, 0.895, 15.957], [0.017, 3.566, 17.631], [-1.528, 0.9, 18.141], [-3.048, 3.572, 18.77]]}, "structure_relaxed_in_r2scan": {"lattice_angstrom": [[4.614, 2.664, 0.0], [-4.614, 2.664, 0.0], [-0.024, 0.012, 33.492]], "species": ["Os", "Os", "Os", "La", "Os", "La", "Si", "C", "C", "C", "Si", "Si", "Si", "Si", "Si", "C", "C", "C", "Si", "Si", "Si", "C", "C", "C", "Si", "Si", "Si", "C", "C", "C", "Si", "Si", "Si", "C", "C", "C", "Si", "Si", "Si", "C", "C", "C", "Si", "Si", "Si", "C", "C", "C", "Si", "Si", "Si", "Os", "Os", "Os", "La", "Os", "La", "Os", "Os", "Os", "La", "Os", "La"], "cartesian_positions_angstrom": [[-0.736, 2.247, -12.913], [3.881, 2.216, -12.915], [1.64, 3.558, -12.938], [1.564, 0.894, -11.214], [0.046, 3.557, -10.632], [3.132, 3.562, -10.095], [0.014, 3.554, -8.166], [1.511, 4.446, -7.254], [0.021, 1.802, -7.263], [-1.522, 4.411, -7.265], [-3.075, 3.55, -8.03], [-1.537, 0.888, -7.234], [0.043, 1.809, -5.356], [1.492, 4.462, -5.353], [-1.532, 4.392, -5.357], [1.54, 0.89, -4.721], [-1.536, 0.893, -4.768], [-0.001, 3.555, -4.711], [1.538, 0.888, -2.832], [-1.538, 0.888, -2.832], [0.0, 3.552, -2.832], [-1.538, 2.664, -2.209], [0.0, 0.0, -2.209], [1.538, 2.664, -2.209], [-1.538, 2.664, -0.315], [0.0, 0.0, -0.315], [1.538, 2.664, -0.315], [1.538, 0.888, 0.315], [-1.538, 0.888, 0.315], [0.0, 3.552, 0.315], [1.538, 0.888, 2.203], [-1.538, 0.888, 2.203], [0.0, 3.552, 2.203], [0.0, 1.776, 2.826], [1.538, 4.44, 2.826], [-1.538, 4.44, 2.826], [0.011, 1.786, 4.725], [1.535, 4.434, 4.725], [-1.545, 4.434, 4.725], [1.535, 0.878, 5.363], [-1.528, 0.889, 5.317], [-0.006, 3.559, 5.378], [-1.538, 0.888, 7.182], [1.539, 0.888, 7.268], [0.0, 3.551, 7.298], [-0.016, 0.023, 7.863], [-1.548, 2.636, 7.865], [1.567, 2.668, 7.866], [-0.293, 0.248, 9.733], [1.899, 2.796, 9.736], [-1.603, 2.286, 9.736], [0.457, 2.064, 11.303], [1.056, 4.692, 11.305], [-1.515, 3.898, 11.307], [-1.534, 0.886, 13.097], [-3.073, 3.545, 13.418], [0.011, 3.546, 14.234], [-2.347, 2.293, 15.913], [2.3, 2.188, 15.921], [0.02, 0.897, 15.918], [-0.006, 3.565, 17.68], [-1.567, 0.91, 18.116], [-3.095, 3.573, 18.832]]}}], "notes_on_the_results": {"notes": ["the search could add or remove atoms at the chemical potentials given, as if from a reservoir, and the interface energy includes what that gained; had the two crystals been their only source, with pure elements left over, the same cells would give 1.69 J/m², or less if those elements reacted in turn"]}, "run_times": ["structure search with the learned potential PET-MAD (63 atoms): 308 s on 16 vCPUs (Intel Xeon).", "r²SCAN relaxation in our DFT code (63 atoms): 92 s on 16 vCPUs (AMD EPYC).", "r²SCAN single point in our DFT code (63 atoms): 234 s on 16 vCPUs (Intel Xeon)."]}